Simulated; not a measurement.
{"formula": "LuB4", "space_group": "P4/mbm", "property": "Seebeck coefficient against doping and temperature", "of": {"carriers": "holes"}, "method": {"name": "Boltzmann equation at a constant relaxation time, on HSE06's bands with spin–orbit coupling, as our own script fitted them to its levels and r²SCAN's", "program": "The DFT code and BoltzTraP2 26.3.1", "known_error": "In our tests on five undoped semimetals at 300 K, it had the wrong sign in two, and missed the measured coefficients by 8 to 79 μV/K, while it gave another, Fe₂VAl, a false gap of about 1 eV. In later tests with the DFT code on ScAs and WSi₂, whose bands overlap by over 1 eV, it had the right signs, and missed their small coefficients by up to 7 μV/K. Our only test on a doped crystal whose bands overlap by over 0.1 eV in r²SCAN was Cu₃SbSe₄, which is really a semiconductor, and there it missed measured coefficients by up to 370 μV/K."}, "notes": ["Each mass is that of one parabolic band with as many holes and the same conductivity or Seebeck coefficient. Those are of the holes alone, and count the undoped crystal's own among them.", "The values without an axis are for grains of all orientations side by side.", "While one sign of carrier conducts, the coefficient depends on how the relaxation time changes with energy, and not on its length. The second set of values has scattering in proportion to the density of states, which in doped crystals missed measurements by more, nearly always falling short, and sometimes had the wrong sign. Among undoped semimetals it had the measured sign in CoSi, NbP, NbAs, TaAs and ScAs, but on r²SCAN's bands not in Fe₂VAl.", "Doping only moves the Fermi level in the static crystal's bands, which is crude at 10²¹ per cm³. Phonon drag and polarons are left out, and whether the crystal can be so doped or so heated isn't calculated."], "caution": "Some of these results are doubtful; see the notes after them.", "values": {"seebeck_coefficient_microvolt_per_K": null}, "structure": {"cell": {"a": 7.015, "c": 3.962}, "sites": [["Lu", "4g", 0.1804, 0.6804, 0], ["B", "4e", 0, 0, 0.2023], ["B", "4h", 0.4131, 0.9131, 0.5], ["B", "8j", 0.0386, 0.1769, 0.5]], "relaxed_in": "r²SCAN", "starting_structure": "a calculated one from the Materials Project"}, "ground_state": {"method": "r²SCAN", "program": "dft", "energy_above_hull_meV_per_atom": 0, "magnetic_order": "none"}, "notes_on_the_results": {"notes": ["The interpolation misses further points by about 13 meV, which is more than our check allows. So the figures are only a guide, and aren't counted as this crystal's values.", "The bands are r²SCAN's, corrected by a fit to HSE06's own levels at 63 k-points. Near the edges the fit misses a point that is left out of it by about 19 meV, on average.", "The bands have an overlap of 0.99 eV, against an overlap of 0.97 eV in r²SCAN with spin–orbit coupling. A narrow gap or an overlap can change much with the method, and these results with it.", "Within 0.3 eV of their top, the valence bands have maxima at a point near k = (0, 0, 0.27) (2 valleys) and at a point near k = (0, 0, 0.27) (2 valleys, 0.03 eV lower). Here k is in the reciprocal axes of the conventional cell. Valleys with a barrier of under 15 meV between them count as one.", "BoltzTraP2 interpolated the bands from 652 k-points that symmetry leaves distinct, and misses further points in and around the overlap by about 13 meV.", "If the real crystal has a gap, even HSE06 may leave it too narrow or closed, since the structure was relaxed without one, which can move the bonds that set it.", "The undoped crystal's own electrons and holes change the coefficient by 10 μV/K or more up to 10²¹ per cm³ at 300 K, up to 10²¹ at 600 K and up to 10²¹ at 900 K, and the second set's often at heavier doping and lower temperature too. Those values, of which some even have their sign reversed, hang on the overlap, and on giving electrons and holes the same relaxation time.", "The undoped values hang on the overlap, and the coefficient above all on the assumption that electrons and holes have the same relaxation time.", "The highest power factor is sought among the dopings of 10¹⁷ to 10²¹ per cm³ that give the coefficient the carriers' own sign, and leave the Fermi level within 0.5 eV of the overlap. At 300, 600 and 900 K it is still rising at one of those limits. At 300, 600 and 900 K its coefficient is under 100 μV/K in size, so the carriers' own conduction of heat would leave a poor thermoelectric."]}, "run_times": {"this_property": ["r²SCAN+SOC single point with band energies, 13 runs (20 atoms, 252 k-points): from 13 s (bands at 4 k-points) to 86 s (bands at 86 k-points) on 16 vCPUs, summing to 9.9 min.", "Gaussian-process model of a hybrid's correction to the bands, 5 runs: 1 to 3 s each on 4 vCPUs, summing to 7 s.", "HSE06+SOC single point with band energies, 8 runs (20 atoms, 45 k-points, light settings): from 62 s to 2.9 min (both of those: bands at 6 k-points) on 32 vCPUs (Intel Xeon), summing to 13 min.", "BoltzTraP2, band interpolation and Boltzmann transport (20 atoms, 8 bands, 652 irreducible k-points): 14 s on 4 vCPUs (Intel Xeon).", "BoltzTraP2, band interpolation and search for valleys (20 atoms, 8 bands, 652 irreducible k-points): 12 s on 4 vCPUs (Intel Xeon).", "Together these used 9.4 vCPU-hours."]}}